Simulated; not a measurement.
{"formula": "Co2PtTe4", "space_group": "Fd-3m", "property": "orbital make-up of the electronic states", "method": {"name": "r²SCAN, with Löwdin's projections of the states", "program": "our DFT code", "known_error": "In our tests on 61 crystals, our DFT code and VASP agreed within 0.05 eV on a centre and 1 point on a share nine times in ten, but another choice of orbitals often changes a share by 10 to 60% of itself, and typically moves a centre by 0.1 eV, or by 0.3 for an early metal's d and 0.7 for a metal's p."}, "notes": ["Our DFT code projects the states on free atoms' orbitals, made orthogonal by Löwdin's method, and our own script averages over energy, so counts and shares are approximate.", "A shell's centre is the mean energy of the middle 80% of its filled states, over all its element's atoms, and its marks are the means around their 10% and 90% points. Its count includes its share of the bonds, so a formally empty shell has one too.", "Energies are from the Fermi level, and states are counted down to −12 eV, or −17 for Te 5s and Te 5p. A shell may have gaps between its marks, so its centre is a mean and needn't be a level. Weight in a distant band can pull a mark far out, and the centre too.", "Densities of states are of both spins, and are converged to about 5%, except beside narrow peaks and in dips. Those at the Fermi level are averaged over about 0.1 eV, so beside a steep edge they take in its tail.", "The rest of the states lies in shells that aren't named, such as most elements' outer s, or in no orbital, as between the atoms. Most metals' empty p shells aren't projected on, so their neighbours' counts and shares take in part of that weight.", "These states are calculated without spin–orbit coupling, which would split Pt 5d and Te 5p.", "The remaining notes are on the crystal's structure and ground state.", "r²SCAN puts the magnetic metals Cr, Fe and Co too low in energy beside many of their compounds, so this crystal's energy above the hull may be too high."], "values": {"filled_shells": {"Co 3d": {"electrons_per_atom": 8.0, "centre_eV": -1.64, "lower_mark_eV": -3.6, "upper_mark_eV": -0.7}, "Pt 5d": {"electrons_per_atom": 9.1, "centre_eV": -3.2, "lower_mark_eV": -5.2, "upper_mark_eV": -1.2}, "Te 5s": {"electrons_per_atom": 1.8, "centre_eV": -11.9, "lower_mark_eV": -13.3, "upper_mark_eV": -7.6}, "Te 5p": {"electrons_per_atom": 4.1, "centre_eV": -3.79, "lower_mark_eV": -6.1, "upper_mark_eV": -1.1}}, "states_at_the_fermi_level_per_eV_per_atom": 0.32, "mean_states_per_eV_per_atom_in_ranges_from_the_fermi_level": {"−1.5 to 0 eV": 1.23, "−0.3 to 0 eV": 0.43, "0 to 0.3 eV": 0.37, "0 to 1.5 eV": 0.46}, "shares_at_the_fermi_level_percent": {"Te 5p": 45, "Co 3d": 34, "Pt 5d": 12, "Te 5s": 2, "the rest": 7}, "states_at_the_fermi_level_per_eV_per_atom_of_its_element": {"Co 3d": 0.38, "Pt 5d": 0.26, "Te 5s": 0.01, "Te 5p": 0.25}}, "structure": {"origin_choice": 2, "cell": {"a": 10.746}, "sites": [["Co", "16c", 0, 0, 0], ["Pt", "8b", 0.375, 0.375, 0.375], ["Te", "32e", 0.2367, 0.2367, 0.2367]], "relaxed_in": "r²SCAN", "starting_structure": "a guess, made by putting other elements into a known structure and scaling its cell"}, "ground_state": {"method": "r²SCAN", "program": "our DFT code", "energy_above_hull_meV_per_atom": 62, "magnetic_order": "none"}, "notes_on_the_results": {"notes": ["Within 1.5 eV of the Fermi level the density of states, per eV and atom and averaged over about 0.1 eV, is highest (3.33) at −1.25 eV. It stays above half of that from −1.38 to −1.07 eV. Within 1.5 eV of the Fermi level it is lowest (0.19) at +0.65 eV."]}, "run_times": {"this_property": ["Our DFT code, r²SCAN single point with density of states (14 atoms, 6×6×6 k-mesh, 11×11×11 k-mesh for the density of states): 32 s on 16 vCPUs (Intel Xeon)."]}}